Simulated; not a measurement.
{"formula": "W2Ru3Ga", "space_group": "P4/mmm", "property": "orbital make-up of the electronic states", "method": {"name": "r²SCAN, with Löwdin's projections of the states", "program": "our DFT code", "known_error": "In our tests on 61 crystals, our DFT code and VASP agreed within 0.05 eV on a centre and 1 point on a share nine times in ten, but another choice of orbitals often changes a share by 10 to 60% of itself, and typically moves a centre by 0.1 eV, or by 0.3 for an early metal's d and 0.7 for a metal's p."}, "notes": ["Our DFT code projects the states on free atoms' orbitals, made orthogonal by Löwdin's method, and our own script averages over energy, so counts and shares are approximate.", "A shell's centre is the mean energy of the middle 80% of its filled states, over all its element's atoms, and its marks are the means around their 10% and 90% points. Its count includes its share of the bonds, so a formally empty shell has one too.", "Energies are from the Fermi level, and states are counted down to −12 eV, or −17 for W 5d, Ga 4s and Ga 4p. A shell may have gaps between its marks, so its centre is a mean and needn't be a level. Weight in a distant band can pull a mark far out, and the centre too.", "Densities of states are of both spins, and are converged to about 5%, except beside narrow peaks and in dips. Those at the Fermi level are averaged over about 0.1 eV, so beside a steep edge they take in its tail.", "The rest of the states lies in shells that aren't named, such as most elements' outer s, or in no orbital, as between the atoms. Most metals' empty p shells aren't projected on, so their neighbours' counts and shares take in part of that weight.", "These states are calculated without spin–orbit coupling, which would split W 5d."], "values": {"filled_shells": {"W 5d": {"electrons_per_atom": 4.7, "centre_eV": -3.04, "lower_mark_eV": -5.3, "upper_mark_eV": -0.5}, "Ru 4d": {"electrons_per_atom": 7.3, "centre_eV": -2.81, "lower_mark_eV": -5.2, "upper_mark_eV": -0.7}, "Ga 4s": {"electrons_per_atom": 1.0, "centre_eV": -7.71, "lower_mark_eV": -10.1, "upper_mark_eV": -3.4}, "Ga 4p": {"electrons_per_atom": 2.2, "centre_eV": -4.18, "lower_mark_eV": -8.1, "upper_mark_eV": -1.1}}, "states_at_the_fermi_level_per_eV_per_atom": 0.73, "mean_states_per_eV_per_atom_in_ranges_from_the_fermi_level": {"−1.5 to 0 eV": 0.94, "−0.3 to 0 eV": 0.86, "0 to 0.3 eV": 0.64, "0 to 1.5 eV": 0.52}, "shares_at_the_fermi_level_percent": {"Ru 4d": 53, "W 5d": 37, "Ga 4p": 3, "Ga 4s": 1, "the rest": 7}, "states_at_the_fermi_level_per_eV_per_atom_of_its_element": {"W 5d": 0.81, "Ru 4d": 0.78, "Ga 4s": 0.026, "Ga 4p": 0.12}}, "structure": {"cell": {"a": 2.89, "c": 10.28}, "sites": [["W", "2g", 0, 0, 0.1772], ["Ru", "1c", 0.5, 0.5, 0], ["Ru", "2h", 0.5, 0.5, 0.344], ["Ga", "1b", 0, 0, 0.5]], "relaxed_in": "r²SCAN", "starting_structure": "a calculated one from the Alexandria database"}, "ground_state": {"method": "r²SCAN", "program": "our DFT code", "energy_above_hull_meV_per_atom": 74, "magnetic_order": "none"}, "notes_on_the_results": {"notes": ["Within 1.5 eV of the Fermi level the density of states, per eV and atom and averaged over about 0.1 eV, is highest (1.19) at −1.45 eV. Within 1.5 eV of the Fermi level it is lowest (0.38) at +0.95 eV."]}, "run_times": {"this_property": ["Our DFT code, r²SCAN single point with density of states (6 atoms, 576 k-points, 3,703-point k-mesh for the density of states): 32 s on 4 vCPUs (AMD EPYC)."]}}